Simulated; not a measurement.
{"formula": "Ba3CeCrS6", "space_group": "R-3c", "property": "band gap", "method": {"name": "HSE06, without phonons or spin–orbit coupling", "program": "dft", "known_error": "In our tests on 44 magnetic insulators of 3d metals, HSE06 missed the measured gap, mostly an edge of absorption, by 0.7 eV on average, and was usually too wide."}, "notes": ["HSE06 can open a false gap in a magnetic chalcogenide, pnictide or intermetallic compound of V, Cr, Fe, Co or Ni that is really a metal, or make a real gap far too wide: in one of our tests three times the measured one.", "The remaining notes are on the crystal's structure and ground state.", "r²SCAN leaves the 4f electron of trivalent Ce at the Fermi level, which can make an insulator a metal. A partly filled 4f shell has several states in r²SCAN, and a calculation can end in one that is up to 0.1 eV per atom above the lowest.", "r²SCAN+rVV10 can choose the wrong magnetic order, or give one to a crystal that really has none."], "caution": "The crystal's structure or ground state is in some doubt; see the notes after the results.", "values": {"band_gap_eV": 2.37, "gap_type": "direct", "valence_top_at": "Γ", "conduction_bottom_at": "Γ", "least_direct_gap_eV": 2.37}, "structure": {"cell": {"a": 11.965, "c": 13.836}, "sites": [["Ba", "18e", 0.3737, 0, 0.25], ["Ce", "6a", 0, 0, 0.25], ["Cr", "6b", 0, 0, 0], ["S", "36f", 0.0233, 0.1773, 0.3933]], "relaxed_in": "r²SCAN+rVV10", "starting_structure": "a guess, made by putting other elements into another crystal's structure, and relaxing or resizing it with learned potentials"}, "ground_state": {"method": "r²SCAN+rVV10", "program": "dft", "energy_above_hull_meV_per_atom": 0, "band_gap_eV": 0.27, "magnetic_order": "ferrimagnetic", "kind_of_order_is_decided_in_this_method": false}, "notes_on_the_results": {"notes": ["Both edges belong to the majority spin.", "The remaining notes are on the crystal's structure and ground state.", "The magnetic order is undecided, since the lowest states are too close to rank with confidence.", "The gap depends on the order: in r²SCAN+rVV10 and on the same k-points, another state, with opposed spins and no net moment, has a gap that is 0.08 eV wider."]}, "run_times": {"this_property": ["HSE06 single point with band energies (22 atoms, 3×3×3 k-mesh, bands at 3 k-points, spin-polarised): 12 min on 16 vCPUs (AMD EPYC)."]}}